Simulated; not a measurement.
{"formula": "C11H10Cl2CuIN2S2", "space_group": "P-1", "property": "orbital make-up of the electronic states", "method": {"name": "r²SCAN+rVV10, with Löwdin's projections of the states", "program": "our DFT code", "known_error": "In our tests on 61 crystals, our DFT code and VASP agreed within 0.05 eV on a centre and 1 point on a share nine times in ten, but another choice of orbitals often changes a share by 10 to 60% of itself, and typically moves a centre by 0.1 eV, or by 0.3 for an early metal's d and 0.7 for a metal's p."}, "notes": ["Our DFT code projects the states on free atoms' orbitals, made orthogonal by Löwdin's method, and our own script averages over energy, so counts and shares are approximate.", "A shell's centre is the mean energy of the middle 80% of its filled states, over all its element's atoms, and its marks are the means around their 10% and 90% points. Its count includes its share of the bonds, so a formally empty shell has one too.", "What a shell has below the lowest energy that is counted, as in the 2s bands of N, O and F, is left out, so its count can be short.", "Energies are from the valence-band top, and states are counted down to −12 eV. A shell may have gaps between its marks, so its centre is a mean and needn't be a level. Weight in a distant band can pull a mark far out, and the centre too.", "The shares of the highest filled and the lowest empty state are means over any states that are degenerate with them. Those within 0.3 eV can differ, since a flatter band nearby can outweigh that state.", "The rest of the states lies in shells that aren't named, such as most elements' outer s, or in no orbital, as between the atoms. Most metals' empty p shells aren't projected on, so their neighbours' counts and shares take in part of that weight.", "These states are calculated without spin–orbit coupling, which would split I 5p.", "The remaining notes are on the crystal's structure and ground state.", "r²SCAN binds monovalent Cu in halides too weakly against divalent Cu and the metal, by 0.3 to 0.5 eV for each Cu atom in our tests against measurement. So it makes the real CuCl, CuBr and CuI unstable, and halides with less Cu too stable.", "r²SCAN+rVV10 puts Cu's and Ag's filled d levels too high, so such a compound's gap is typically 0.6 to 1.1 eV too narrow, and can close."], "caution": "The crystal's structure or ground state is in some doubt; see the notes after the results.", "structure": {"cell": {"a": 8.244, "b": 10.109, "c": 10.441, "alpha": 112.62, "beta": 99.93, "gamma": 89.93}, "sites": [["N", "2i", 0.1934, 0.2211, 0.4446], ["N", "2i", 0.2495, 0.1976, 0.7404], ["H", "2i", 0.0419, 0.9686, 0.8096], ["H", "2i", 0.0539, 0.2823, 0.8367], ["H", "2i", 0.0705, 0.3953, 0.5522], ["H", "2i", 0.1423, 0.8089, 0.7236], ["H", "2i", 0.2033, 0.5656, 0.475], ["H", "2i", 0.2242, 0.4072, 0.075], ["H", "2i", 0.331, 0.0627, 0.3316], ["H", "2i", 0.3488, 0.7564, 0.1067], ["H", "2i", 0.4747, 0.2163, 0.2447], ["H", "2i", 0.4623, 0.126, 0.6642], ["Cu", "2i", 0.1101, 0.1064, 0.5448], ["C", "2i", 0.1202, 0.8868, 0.8238], ["C", "2i", 0.1598, 0.3599, 0.4827], ["C", "2i", 0.1869, 0.2761, 0.8543], ["C", "2i", 0.2336, 0.4543, 0.4399], ["C", "2i", 0.2822, 0.3453, 0.9871], ["C", "2i", 0.3056, 0.1749, 0.3609], ["C", "2i", 0.3498, 0.4044, 0.3524], ["C", "2i", 0.386, 0.2614, 0.3125], ["C", "2i", 0.4139, 0.1889, 0.758], ["C", "2i", 0.4521, 0.3345, 0.0048], ["C", "2i", 0.4805, 0.745, 0.1134], ["S", "2i", 0.4112, 0.5848, 0.8312], ["S", "2i", 0.4403, 0.5308, 0.3016], ["I", "2i", 0.1986, 0.8442, 0.4374], ["Cl", "2i", 0.0189, 0.7961, 0.9073], ["Cl", "2i", 0.3124, 0.9722, 0.9286]], "relaxed_in": "r²SCAN+rVV10", "starting_structure": "a measured one from the Crystallography Open Database"}, "values": {"filled_shells": {"N 2p": {"electrons_per_atom": 3.2, "centre_eV": -5.7, "lower_mark_eV": -9.0, "upper_mark_eV": -2.7}, "H 1s": {"electrons_per_atom": 0.6, "centre_eV": -7.25, "lower_mark_eV": -9.5, "upper_mark_eV": -4.6}, "Cu 3d": {"electrons_per_atom": 9.8, "centre_eV": -1.04, "lower_mark_eV": -3.2, "upper_mark_eV": -0.2}, "C 2p": {"electrons_per_atom": 2.5, "centre_eV": -6.48, "lower_mark_eV": -9.4, "upper_mark_eV": -3.0}, "S 3p": {"electrons_per_atom": 3.7, "centre_eV": -4.66, "lower_mark_eV": -8.0, "upper_mark_eV": -2.1}, "I 5p": {"electrons_per_atom": 5.6, "centre_eV": -2.51, "lower_mark_eV": -3.8, "upper_mark_eV": -0.5}, "Cl 3p": {"electrons_per_atom": 5.0, "centre_eV": -4.61, "lower_mark_eV": -7.8, "upper_mark_eV": -3.4}}, "shares_within_0.3_eV_of_the_valence_band_top_percent": {"Cu 3d": 71, "I 5p": 14, "N 2p": 7, "C 2p": 2, "H 1s": 1, "the rest": 4}, "shares_within_0.3_eV_of_the_conduction_band_bottom_percent": {"C 2p": 61, "N 2p": 20, "S 3p": 6, "Cu 3d": 2, "H 1s": 1, "the rest": 9}, "shares_of_the_highest_filled_state_percent": {"Cu 3d": 78, "N 2p": 11, "C 2p": 3, "H 1s": 1, "S 3p": 1, "the rest": 6}, "shares_of_the_lowest_empty_state_percent": {"C 2p": 59, "N 2p": 20, "S 3p": 8, "Cu 3d": 2, "H 1s": 1, "Cl 3p": 1, "the rest": 9}}, "ground_state": {"method": "r²SCAN+rVV10", "program": "our DFT code", "energy_above_hull_meV_per_atom": 289, "magnetic_order": "none"}, "notes_on_the_results": {"notes": ["The remaining notes are on the crystal's structure and ground state.", "The crystal's relaxation moved far from the starting structure.", "Its volume ends 6% smaller than in the measured structure from which it began. The calculation leaves out thermal and zero-point expansion."]}, "run_times": {"this_property": ["Our DFT code, r²SCAN+rVV10 single point with density of states (58 atoms, 3×3×3 k-mesh, 252-point k-mesh for the density of states): 2.9 min on 16 vCPUs (AMD EPYC)."]}}